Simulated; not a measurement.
{"formula": "SnSeS", "space_group": "P3m1", "property": "lattice thermal conductivity", "of": {"temperature_K": 300}, "method": {"name": "the phonons' Boltzmann equation with three-phonon, four-phonon and isotope scattering, and wave-like tunnelling between branches, on forces from r²SCAN+rVV10", "program": "The DFT code, phono3py 4.13 and FourPhonon 1.3, with our own scripts for the force constants", "known_error": "In our test of r²SCAN+rVV10 near 300 K on 14 crystals of layers or chains, and none of molecules, it was typically a factor of 1.4 from the measured value, and mostly too high."}, "notes": ["Se and S are ordered here on sites with like surroundings, over which a real sample may mix them at random. The conductivity is the ordered model's. Scattering by disorder is left out, so the disordered alloy's may be several times lower, above all where it mixes unlike masses.", "The conductivity is a mean over directions, for the perfect lattice as it is at 0 K, whether or not that survives to this temperature.", "The force constants were fitted to the forces in 128 randomly displaced supercells, with Born charges found by perturbation theory with r²SCAN.", "Across weak bonds the value is the least sure: in three layered crystals, other random supercells moved it by 11 to 24%, and the ratio of the best direction to the worst by up to 37%.", "The strongest bonds set the cubic forces' share, which says little of a loosely held atom.", "The carriers' medians are weighted by the heat that each mode carries, and that of the free path needn't be the product of the other two. These medians follow whichever modes still carry the heat, so more scattering can raise them.", "The carriers' speed along a direction is only its part that way, and the figures that name no direction are of the mean.", "Branches are counted from the lowest at each wavevector.", "The phonons' mesh has 5,733 wavevectors, and a listed mode's share of the heat is that of all its equivalent wavevectors together. The modes nearest Γ also stand for the longer waves that the mesh misses, so their shares, and those of the lowest frequencies, depend on the mesh.", "Tunnelling between branches is in the conductivity, and is left out of the shares of the heat and of the medians.", "The grains' walls are taken to scatter every phonon. The values by axis within one grain include tunnelling.", "Wavevectors q are in the reciprocal axes of the conventional cell.", "The values leave out spin–orbit coupling.", "The remaining notes are on the crystal's structure and ground state.", "The gap in r²SCAN+rVV10 is typically 20 to 30% too narrow, by our tests.", "With spin–orbit coupling a gap in r²SCAN+rVV10 is usually too narrow, so it needn't be nearer the real one than the gap without."], "caution": "Some of these results are doubtful; see the notes after them.", "values": {"conductivity_W_per_m_K": 8.6, "conductivity_by_axis_W_per_m_K": {"a": 12, "b": 12, "c": 1.9}, "isotopically_pure_conductivity_W_per_m_K": 8.7, "conductivity_in_100_nm_grains_W_per_m_K": 4.9, "conductivity_by_axis_within_one_100_nm_grain_W_per_m_K": {"a": 6.9, "b": 6.9, "c": 0.76}, "frequency_below_which_heat_is_carried_in_100_nm_grains_cm-1": {"50%": 64, "90%": 121}, "percent_of_heat_by_the_lowest_three_branches_in_100_nm_grains": 93, "lattice_thermal_diffusivity_mm2_per_s": 5.5, "isochoric_heat_capacity_MJ_per_m3_K": 1.57, "heat_carriers": {"median_free_path_nm": 55, "median_speed_km_per_s": 2.7, "median_lifetime_ps": 18, "percent_of_heat_capacity_that_carries_half_the_heat": 2.0}, "heat_carriers_along_the_best_direction": {"median_speed_km_per_s": 2.4, "median_lifetime_ps": 14, "percent_of_heat_capacity_that_carries_half_the_heat": 1.2}, "heat_carriers_along_the_worst_direction": {"median_speed_km_per_s": 1.3, "median_lifetime_ps": 90, "percent_of_heat_capacity_that_carries_half_the_heat": 0.1}, "frequency_below_which_heat_is_carried_cm-1": {"50%": 45, "90%": 106}, "percent_of_heat_by_frequency_cm-1": {"0 to 20": 12, "20 to 40": 30, "40 to 60": 18, "60 to 80": 14, "80 to 100": 13, "100 to 120": 7, "120 to 140": 2, "over 140": 4}, "percent_of_heat_by_branch": {"1": 17, "2": 32, "3": 48, "4": 1, "5": 1, "6": 0, "7 to 9": 2}, "modes_that_carry_the_most_heat": [{"branch": 3, "at": "q = (1/21, 0, 0)", "equivalent_wavevectors": 6, "frequency_cm-1": 24, "speed_km_per_s": 4.8, "lifetime_ps": 140, "percent_of_heat": 4.3}, {"branch": 3, "at": "q = (1/21, 0, 1/13)", "equivalent_wavevectors": 6, "frequency_cm-1": 24, "speed_km_per_s": 4.6, "lifetime_ps": 170, "percent_of_heat": 4.3}, {"branch": 2, "at": "q = (1/21, 0, 0)", "equivalent_wavevectors": 6, "frequency_cm-1": 14, "speed_km_per_s": 2.9, "lifetime_ps": 240, "percent_of_heat": 2.8}, {"branch": 3, "at": "q = (0, 1/21, 1/13)", "equivalent_wavevectors": 6, "frequency_cm-1": 25, "speed_km_per_s": 4.6, "lifetime_ps": 83, "percent_of_heat": 2.0}, {"branch": 2, "at": "q = (0, 1/21, 1/13)", "equivalent_wavevectors": 6, "frequency_cm-1": 15, "speed_km_per_s": 2.7, "lifetime_ps": 230, "percent_of_heat": 1.9}, {"branch": 3, "at": "q = (1/21, 0, 2/13)", "equivalent_wavevectors": 6, "frequency_cm-1": 27, "speed_km_per_s": 4.0, "lifetime_ps": 120, "percent_of_heat": 1.8}, {"branch": 3, "at": "q = (0, 0, 1/13)", "equivalent_wavevectors": 2, "frequency_cm-1": 10, "speed_km_per_s": 2.3, "lifetime_ps": 680, "percent_of_heat": 1.5}, {"branch": 3, "at": "q = (1/21, 1/21, 1/13)", "equivalent_wavevectors": 12, "frequency_cm-1": 41, "speed_km_per_s": 4.5, "lifetime_ps": 35, "percent_of_heat": 1.3}], "heat_capacity_weighted_anharmonic_linewidth_percent_of_frequency": 2.1, "cubic_forces_at_classical_thermal_displacements_percent_of_harmonic": 16, "four_phonon_percent_of_heat_carrying_phonons_scattering": 5, "tunnelling_percent_of_conductivity": 1}, "structure": {"cell": {"a": 3.744, "c": 6.097}, "sites": [["Sn", "1a", 0, 0, 0], ["Se", "1b", "1/3", "2/3", 0.2611], ["S", "1c", "2/3", "1/3", 0.7624]], "relaxed_in": "r²SCAN+rVV10", "starting_structure": "a calculated one from the Materials Project"}, "ground_state": {"method": "r²SCAN+rVV10", "program": "dft", "energy_above_hull_meV_per_atom": 14, "magnetic_order": "none"}, "notes_on_the_results": {"notes": ["The conductivity would be 6% higher without four-phonon scattering, and 8% lower in the relaxation-time approximation.", "Our own correction for the longest sound waves, which phono3py's mesh samples poorly, gives 8% of the conductivity.", "By the fitted force constants, the lowest optical mode at Γ is 145 cm⁻¹, moving the atoms mostly perpendicular to c, with 66% of its kinetic energy on Se and 27% on Sn; and the lowest mode of the waves that double the cell, at A, is 24 cm⁻¹, moving the atoms mostly perpendicular to c, with 55% of its kinetic energy on Sn, 32% on Se and 13% on S. Under 40 cm⁻¹ the fit can be off by tens of cm⁻¹, and can hide a weak instability. A mode can be low because its atoms are heavy, so these shares needn't show which atom is held most loosely.", "A separate calculation of its harmonic spectrum, by frozen waves, found no imaginary mode at its own wavevectors.", "The remaining notes are on the crystal's structure and ground state.", "Another structure of this formula, one from OQMD in space group Pmn2_1, lies 9 meV per atom below the crystal."]}, "run_times": {"this_property": ["Drawing of randomly displaced supercells: 1 s on 4 vCPUs (AMD EPYC).", "r²SCAN+rVV10 single point, 88 runs: from 8 s (21 atoms, 12 k-points) to 46 s (27 atoms, 9 k-points) on 4 vCPUs, summing to 27 min.", "r²SCAN+rVV10 single point, 44 runs: from 5 s (27 atoms, 12 k-points) to 24 s (30 atoms, 12 k-points) on 16 vCPUs, summing to 8.2 min.", "r²SCAN DFPT permittivity and Born charges with their ground state (3 atoms, 243 k-points, further k-points of its own for the field's response): 26 s on 4 vCPUs (Intel Xeon).", "phono3py and FourPhonon, phonon Boltzmann transport with three-phonon scattering and randomly sampled four-phonon processes, after a fit of force constants to given forces (3 atoms, 5,733 three-phonon q-points): 5.3 min on 16 vCPUs (AMD EPYC).", "Together these used 5.5 vCPU-hours."]}}